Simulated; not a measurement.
{"property": "core-level binding energies and their shifts (XPS)", "surface": "Ru(0001), with a quarter layer of O in hcp hollows (2×2)", "species": "H2O (water), adsorbed whole. Its O is bonded to 1 Ru of the surface.", "structure_from": "r²SCAN+rVV10 in our DFT code relaxed it, after a search with a learned potential. It's the lowest structure found in which the adsorbate stays whole, and its reactions, which may lead lower, weren't searched for. In that functional it lies at -1.01 eV from the clean slab and the free adsorbate.", "series": ["Core levels after adsorption of the hydrides of C, N, O and F on Ru(0001), with a quarter layer of O in hcp hollows (2×2), changing the element", "Core levels after adsorption of the hydrides of group 16 on Ru(0001), with a quarter layer of O in hcp hollows (2×2), changing the element", "Core levels after adsorption of water and the alcohols, ROH, on Ru(0001), with a quarter layer of O in hcp hollows (2×2), changing the group R", "Core levels after adsorption of oxidants on Ru(0001), with a quarter layer of O in hcp hollows (2×2), changing the oxidant", "Core levels after adsorption of H2O on metals with adsorbed O, changing the metal, with its usual cover of O", "Core levels after adsorption of H2O on the metals, nitrides and oxides that meet in selective deposition, changing the surface", "Core levels after adsorption of H2O on Ru(0001), changing how the surface is ended"], "slab": "The slab was cut from the bulk crystal, with 4 atomic layers. The lowest 2 are held at the bulk's places. Here its cell has 64 Ru, 5 O and 2 H in all, on 1.01 nm², which makes 0.99 of the added species per nm².", "definition": "A binding energy is the energy that takes one electron out of that atom's core shell, with the other electrons relaxed and the nuclei held, as in the main line of an X-ray photoelectron spectrum (XPS). It counts from the Fermi level. For a shift from a gas, the clean face's work function is added. A shift is this line less the other, so that a positive one is a higher binding energy. Its initial-state part is the change in the depth of the shell's Kohn–Sham level without a hole, and its final-state part is the rest, which is negative where the hole is better screened. Satellites, multiplets and vibrations are left out.", "method": "Plane-wave PAW DFT in VASP 6.6.1, in r²SCAN, RPBE and PBEsol, all on that one structure, with a cutoff of 450 eV, real-space projectors, Gaussian smearing of 0.15 eV, a shifted 3×3 mesh, and the Coulomb kernel cut off across the vacuum. The PAW files are Ru, O and H. Each energy is the difference of two self-consistent total energies, with and without the hole (ΔSCF). The hole is spherical and has no spin, and the rest of the core is frozen. The runs have no spin. The electron goes to the Fermi level. Our own classical correction, for a charge and its mirror image with the calculated dipole, takes out the repulsion of the hole's periodic images. Charges are Bader's, from critic2, and count the hole's own. They're only a rough guide to a shift, since a hole makes its atom's basin swell, and the border between two atoms of one element moves easily. So a species' gain of Bader electrons overstates what the hole draws from the slab, most of all where its atom is bonded to the surface. A bond here is a distance within about 0.4 Å of the sum of two covalent radii.", "scale": "The calculation gives only differences, so each functional is made to match one measured line of each element, which no shift depends on: O 1s at 539.9 eV in H2O gas (as given by Ozaki et al., 2016); Ru 3d5/2 at 280 eV from the Fermi level in ruthenium (as given by the X-Ray Data Booklet).", "known_errors": "Our lab check was on faces of metals, clean and with atoms or small molecules. r²SCAN missed 19 measured shifts of the substrate's own top atoms by 0.07 eV on average, or 20% of their mean size (RPBE by 0.06 eV and PBEsol by 0.06 eV), and by 0.1 at most, and had the right sign in 15 of the 15 of 0.2 eV or more. It missed 34 binding energies by 0.20 eV on average, or 0.05% (RPBE by 0.26 eV and PBEsol by 0.27 eV), and by 0.7 at most. In a change of those from one species or surface to another it missed by 0.29 eV, or 23% of the changes' mean size. That met our own marks. On the molecules by which we chose the PAW files, r²SCAN's shifts differed on average from those of all-electron PySCF, whose whole core relaxes, by 0.03 eV for O (2%; 8 molecules; 0.05 eV in the final-state part alone) and 0.34 eV for Ru (5%; 3 molecules; 0.07 eV in the final-state part alone). In tests on Al, Cu or Ru, a line moved by 0.02 eV on average and 0.07 at most with the holes twice as far apart, at the same coverage (6 holes, in PBEsol); by 0.01 eV on average and 0.02 at most with a finer k-mesh (6 holes, in PBEsol); by 0.04 eV on average and 0.14 at most with a cutoff of 600 eV and exact projectors (6 holes, in r²SCAN). At the top of a tall species the holes' distance moved one by 0.11 eV. No thicker slab of a metal was tested. No shift of a surface species from a free molecule was checked against measurements, and such a one also has the error of the face's vacuum level. The lines are for this coverage, and include the field of the species in the other cells. In three PBEsol tests outside metals, a quarter of the coverage moved a line by 0.14 to 0.37 eV, or 14 to 27% of the species' change to the vacuum level. A line also depends on its structure: bonds 0.02 Å shorter moved one molecule's Hf 4f by 0.22 eV.", "substrate": {"about": "Its own lines are of a hole in a supercell of 96 atoms of the bulk crystal, at the slab's calculated lattice. The scales' crystals have lattices of their own, so even a pure metal's line can differ a little from the one that sets its scale.", "binding_energy_eV": {"Ru 3d5/2": {"r²SCAN": 279.99, "RPBE": 280.0, "PBEsol": 279.99}}, "clean_face's_work_function_eV": {"r²SCAN": 5.21, "RPBE": 5.02, "PBEsol": 5.3}, "work_function_with_the_species_in_r²SCAN_eV": 4.67}, "lines": [{"line": "O 1s", "atom": "O1", "which_is": "O in H2O, bonded to 2 H, and to Ru of the surface", "atoms_like_it_with_itself": 1, "bond_lengths_ang": {"H": [0.97, 0.97], "surface Ru": [2.24]}, "height_over_the_clean_face's_outermost_heavy_atom_ang": 1.0, "binding_energy_eV": {"r²SCAN": 533.67, "RPBE": 533.6, "PBEsol": 533.54}, "shifts": [{"from": "free H2O's O bonded to 2 H", "eV": {"r²SCAN": -1.02, "RPBE": -1.28, "PBEsol": -1.06}, "initial-state_part_in_r²SCAN_eV": 2.58, "final-state_part_in_r²SCAN_eV": -3.6}], "in_r²SCAN": {"bader_charge_without_and_with_the_hole_e": [-1.23, -0.95], "species'_gain_of_bader_electrons_with_the_hole": 0.38, "correction_for_the_hole's_images_already_included_eV": -0.03}}, {"line": "Ru 3d5/2", "atom": "Ru2", "which_is": "surface Ru bonded to 9 Ru, and to O of the species", "atoms_like_it_with_itself": 1, "bond_lengths_ang": {"Ru": "2.57 to 2.72", "species O": [2.24]}, "height_over_the_clean_face's_outermost_heavy_atom_ang": -1.2, "binding_energy_eV": {"r²SCAN": 279.7, "RPBE": 279.71, "PBEsol": 279.75}, "shifts": [{"from": "the substrate's own line", "eV": {"r²SCAN": -0.3, "RPBE": -0.28, "PBEsol": -0.25}, "initial-state_part_in_r²SCAN_eV": -0.27, "final-state_part_in_r²SCAN_eV": -0.03}], "in_r²SCAN": {"bader_charge_without_and_with_the_hole_e": [0.14, -0.16], "correction_for_the_hole's_images_already_included_eV": 0.0}}], "agreement_of_the_functionals": {"shifts_whose_sign_they_agree_on": 2, "shifts_whose_sign_they_disagree_on": 0, "their_mean_span": "0.16 eV, or 24% of the shifts' mean size"}, "clean_face's_top_atoms'_binding_energies_in_r²SCAN_eV": ["O bonded to 3 Ru, 0.0 Å deep: 530.12", "Ru bonded to O and 9 Ru, 1.1 Å deep: 280.10", "Ru bonded to 9 Ru, 1.2 Å deep: 279.49", "Ru bonded to 12 Ru, 3.2 Å deep: 280.20"], "structure": {"about": "In Å, with z along the outward normal. The atoms with lines are numbered, and the rest of the species and the slab's nearest atoms follow.", "cell_ang": [[10.788, 0.0, 0.0], [-5.394, 9.343, 0.0], [0.0, 0.0, 19.0]], "atoms": ["O1 0.00 0.00 0.00", "Ru2 0.08 -0.04 -2.24", "H -0.84 -0.41 0.26", "H -0.06 0.93 0.26", "O -2.58 -1.58 -1.02", "O 0.09 3.03 -1.02", "Ru 0.09 -1.63 -4.26", "Ru -1.29 0.75 -4.27", "Ru 1.46 0.74 -4.26", "Ru -2.63 0.04 -2.19", "Ru -1.35 2.26 -2.19", "Ru -1.18 -2.44 -2.18", "Ru 1.52 2.25 -2.18", "Ru 1.36 -2.43 -2.18", "Ru 2.79 0.04 -2.18", "O 2.79 -1.60 -1.05"]}, "run_times": ["the ground state of a slab in VASP, in PBEsol and then RPBE and then r²SCAN (71 atoms): 1,318 s on 16 vCPUs (AMD EPYC).", "a core hole of a slab in VASP, in PBEsol and then RPBE and then r²SCAN, 2 runs (71 atoms): 1,240 to 1,511 s each on 16 vCPUs (AMD EPYC)."]}